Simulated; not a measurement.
{"formula": "CsB5O8", "space_group": "P2_1/c", "property": "Bader charges", "method": {"name": "r²SCAN, with Bader's analysis of the density", "program": "our DFT code", "known_error": "In our tests on over 100 crystals, our DFT code's and VASP's mean charges of an element differed by 0.01 e in the median, and by about 0.3 e at most, in perchlorates, where our DFT code's match a calculation with all the electrons."}, "notes": ["A Bader charge is not an oxidation state: in a salt it's usually smaller, and in an alloy it also counts how the atoms share the space.", "Our own script averages the atoms' charges, and gives any maximum of the density on a bond between two like atoms of a non-metal or metalloid to those atoms.", "The remaining notes are on the crystal's structure and ground state.", "The gap in r²SCAN is typically 20 to 30% too narrow, by our tests."], "values": {"mean_charges_e": {"Cs": 0.92, "B": 2.43, "O": -1.64}, "mean_basin_volumes_Å3": {"Cs": 35.4, "B": 1.5, "O": 16.6}}, "structure": {"cell": {"a": 7.127, "b": 9.652, "c": 11.428, "beta": 116.59}, "sites": [["Cs", "4e", 0.198, 0.0099, 0.2815], ["B", "4e", 0.0311, 0.7541, 0.0182], ["B", "4e", 0.2271, 0.0956, 0.628], ["B", "4e", 0.3333, 0.2176, 0.0229], ["B", "4e", 0.3544, 0.6883, 0.508], ["B", "4e", 0.3684, 0.5867, 0.3208], ["O", "4e", 0.0275, 0.1538, 0.5784], ["O", "4e", 0.1085, 0.192, 0.9446], ["O", "4e", 0.2376, 0.7045, 0.5757], ["O", "4e", 0.2509, 0.6382, 0.3809], ["O", "4e", 0.257, 0.5158, 0.2074], ["O", "4e", 0.3685, 0.1452, 0.5904], ["O", "4e", 0.4232, 0.1097, 0.125], ["O", "4e", 0.439, 0.2189, 0.9383]], "relaxed_in": "r²SCAN", "starting_structure": "a calculated one from the Materials Project"}, "ground_state": {"method": "r²SCAN", "program": "our DFT code", "energy_above_hull_meV_per_atom": 0, "magnetic_order": "none"}, "run_times": {"this_property": ["Our DFT code, r²SCAN single point with Bader charges (56 atoms, 60 k-points): 41 s on 16 vCPUs (AMD EPYC)."]}}